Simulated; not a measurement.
{"formula": "Cd2PaPuO8", "space_group": "Cmmm", "property": "Bader charges", "method": {"name": "r²SCAN, with Bader's analysis of the density", "program": "our DFT code", "known_error": "In our tests on over 100 crystals, our DFT code's and VASP's mean charges of an element differed by 0.01 e in the median, and by about 0.3 e at most, in perchlorates, where our DFT code's match a calculation with all the electrons."}, "notes": ["Sites are numbered by element in the order of the structure's list, and are given only where an element's atoms differ by 0.05 e or more.", "A Bader charge is not an oxidation state: in a salt it's usually smaller, and in an alloy it also counts how the atoms share the space.", "Our own script averages the atoms' charges, and gives any maximum of the density on a bond between two like atoms of a non-metal or metalloid to those atoms.", "The values leave out spin–orbit coupling.", "The remaining notes are on the crystal's structure and ground state.", "Few compounds of Pa have been made, so a missing competing phase is likelier than usual.", "A partly filled 5f shell has several states in r²SCAN, and a calculation can end in one that is up to 0.1 eV per atom above the lowest, with another gap and another ranking of the magnetic orders.", "r²SCAN puts the filled 5f levels of plutonium too high and the empty ones too low, so the real gap may be much wider than r²SCAN's, as it was by 1.5 to 2 eV in our tests of three dioxides.", "With spin–orbit coupling a gap in r²SCAN is usually too narrow, so it needn't be nearer the real one than the gap without.", "r²SCAN can choose the wrong magnetic order, or give one to a crystal that really has none."], "caution": "The crystal's structure or ground state is in some doubt; see the notes after the results.", "structure": {"cell": {"a": 6.889, "b": 7.08, "c": 7.047}, "sites": [["Cd", "4k", 0, 0, 0.2496], ["Pa", "2b", 0.5, 0, 0], ["Pu", "2c", 0.5, 0, 0.5], ["O", "4g", 0.2081, 0, 0], ["O", "4h", 0.2239, 0, 0.5], ["O", "8n", 0, 0.3191, 0.2706]], "relaxed_in": "r²SCAN", "starting_structure": "a calculated one from the Alexandria database"}, "values": {"mean_charges_e": {"Cd": 1.41, "Pa": 2.96, "Pu": 2.76, "O": -1.07}, "charges_of_unlike_sites_e": {"O1": -1.18, "O2": -0.95, "O3": -1.07}, "mean_basin_volumes_Å3": {"Cd": 14.3, "Pa": 16.6, "Pu": 13.3, "O": 14.2}}, "ground_state": {"method": "r²SCAN", "program": "our DFT code", "energy_above_hull_meV_per_atom": 43, "magnetic_order": "antiferromagnetic"}, "notes_on_the_results": {"notes": ["The remaining notes are on the crystal's structure and ground state.", "The ground state's moments on plutonium are the spins alone, without the orbital moments that spin–orbit coupling brings. The real moments on plutonium, and their order, may be quite different, or they may vanish."]}, "run_times": {"this_property": ["Our DFT code, r²SCAN single point with Bader charges (24 atoms, 128 k-points, spin-polarised): 29 s on 16 vCPUs (AMD EPYC)."]}}